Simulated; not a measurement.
{"formula": "RhZn2Al6", "space_group": "P-62m", "property": "orbital make-up of the electronic states", "method": {"name": "r²SCAN, with Löwdin's projections of the states", "program": "our DFT code", "known_error": "In our tests on 61 crystals, our DFT code and VASP agreed within 0.05 eV on a centre and 1 point on a share nine times in ten, but another choice of orbitals often changes a share by 10 to 60% of itself, and typically moves a centre by 0.1 eV, or by 0.3 for an early metal's d and 0.7 for a metal's p."}, "notes": ["Our DFT code projects the states on free atoms' orbitals, made orthogonal by Löwdin's method, and our own script averages over energy, so counts and shares are approximate.", "A shell's centre is the mean energy of the middle 80% of its filled states, over all its element's atoms, and its marks are the means around their 10% and 90% points. Its count includes its share of the bonds, so a formally empty shell has one too.", "In our tests against measurement (in arXiv:1505.05245 and arXiv:2007.11150), r²SCAN put the d states of Zn and Cd 1.6 to 3.2 eV too high.", "Energies are from the Fermi level, and states are counted down to −12 eV, or −17 for Zn 3d and Al 3p. A shell may have gaps between its marks, so its centre is a mean and needn't be a level. Weight in a distant band can pull a mark far out, and the centre too.", "Densities of states are of both spins, and are converged to about 5%, except beside narrow peaks and in dips. Those at the Fermi level are averaged over about 0.1 eV, so beside a steep edge they take in its tail.", "The rest of the states lies in shells that aren't named, such as most elements' outer s, or in no orbital, as between the atoms. Most metals' empty p shells aren't projected on, so their neighbours' counts and shares take in part of that weight."], "values": {"filled_shells": {"Rh 4d": {"electrons_per_atom": 8.5, "centre_eV": -3.64, "lower_mark_eV": -5.5, "upper_mark_eV": -1.7}, "Zn 3d": {"electrons_per_atom": 9.9, "centre_eV": -8.06, "lower_mark_eV": -8.3, "upper_mark_eV": -7.6}, "Al 3p": {"electrons_per_atom": 2.3, "centre_eV": -4.36, "lower_mark_eV": -8.8, "upper_mark_eV": -0.8}}, "states_at_the_fermi_level_per_eV_per_atom": 0.31, "mean_states_per_eV_per_atom_in_ranges_from_the_fermi_level": {"−1.5 to 0 eV": 0.35, "−0.3 to 0 eV": 0.35, "0 to 0.3 eV": 0.29, "0 to 1.5 eV": 0.31}, "shares_at_the_fermi_level_percent": {"Al 3p": 54, "Rh 4d": 13, "Zn 3d": 1, "the rest": 32}, "states_at_the_fermi_level_per_eV_per_atom_of_its_element": {"Rh 4d": 0.35, "Zn 3d": 0.012, "Al 3p": 0.25}}, "structure": {"cell": {"a": 7.111, "c": 3.137}, "sites": [["Rh", "1a", 0, 0, 0], ["Zn", "2d", "1/3", "2/3", 0.5], ["Al", "3f", 0.3695, 0, 0], ["Al", "3g", 0.7185, 0, 0.5]], "relaxed_in": "r²SCAN", "starting_structure": "a calculated one from the Alexandria database"}, "ground_state": {"method": "r²SCAN", "program": "our DFT code", "energy_above_hull_meV_per_atom": 71, "magnetic_order": "none"}, "notes_on_the_results": {"notes": ["Within 1.5 eV of the Fermi level the density of states, per eV and atom and averaged over about 0.1 eV, is highest (0.40) at −0.30 eV. Within 1.5 eV of the Fermi level it is lowest (0.28) at +0.85 eV."]}, "run_times": {"this_property": ["Our DFT code, r²SCAN single point with density of states (9 atoms, 396 k-points, 2,541-point k-mesh for the density of states): 12 s on 16 vCPUs (AMD EPYC)."]}}